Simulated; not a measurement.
{"fragment": "RuF5", "formula": "RuF5", "covered_by": "Ru*, 24 in the cell, or 22.3 a nm²", "face": "RuAl(100)", "about": "Part of a network of reactions for the thermal atomic layer deposition of RuAl on itself. The slab was cut from the crystal at rev-vdW-DF2's lattice (a = 2.993 Å), and is 8.8 Å thick, with its lowest 57% of atoms held and Al outermost. In rev-vdW-DF2 it had the lowest surface energy of 8 endings of 5 low-index faces that aren't polar, each in its smallest cell, at chemical potentials midway between those of the film's equilibria with its two neighbouring solids. In rev-vdW-DF2's tests of this slab with Cl, CO and an adatom, a finer k-mesh than the energies' moved an energy of adsorption by up to 0.02 eV (0.9%), a wider cell (where the site was the same) by 0.02 eV (0.9%), and more held layers by 0.02 eV (1.2%), where the percentages are of those energies' mean size.", "method": "Plane-wave PAW DFT in our DFT code. rev-vdW-DF2 made the structures and vibrations, from starts that learned potentials proposed, and r²SCAN+rVV10, optB88-vdW and RPBE are single points on those structures. optB88-vdW is close kin to rev-vdW-DF2, so their agreement shows little. RPBE has no dispersion, so it binds large fragments too weakly, to the slab and to each other. A star marks what is adsorbed. Energies are electronic, with no zero-point energy unless they say so. PET-MAD ran with D3 dispersion. The slab is Al48Ru36, with its lowest 48 atoms held, in a cell of 1.07 nm² by 30 Å, with a dipole correction. Its k-mesh is 2×2 shifted for structures and 3×3 for energies, which are extrapolated from a Gaussian smearing of 0.2 eV. Each energy had a search for lower electronic states. rev-vdW-DF2's also tested for a magnet, and the other methods have spin only where it found one. In a bond or a structure the slab's atoms are marked (s) and the layer's (l), and z is from the slab's highest atom under the layer alone. Atoms count as bonded within 1.22 times the sum of their covalent radii plus 0.1 Å, and hollows of different stacking aren't told apart. Wavenumbers are with the slab held still, so by the reduced mass the stretch of a bond to one of its atoms is too low, by up to about half where that atom is much the lighter. The layer is held still too, so the stretch of a heavy atom's bond to one of its light atoms can be several times too low. The layer serves as the surface. Its atoms stay near their places in the lowest arrangement found in which all touch the slab, and none of the slab's moves by over about 1.8 Å. Each energy is taken against that layer alone. Whatever the equation names is added to the whole layer. Whether such a layer would form, or last at a process's temperature, isn't tested here.", "the_layer_alone_in_rev-vdW-DF2": {"copies_by_their_bonds": {"Ru to 4 Al and 1 Ru": 12, "Ru to 1 Al": 12}, "contacts_of_bonding_length_between_copies": {"Ru–Ru": 96}}, "known_errors": ["Against 9 binding energies of H, O and small molecules on Ru, Rh and Ir, derived from measurements, the mean absolute error was 0.33 eV (29% of the mean size) in rev-vdW-DF2, 0.49 (43%) in r²SCAN+rVV10, 0.33 (29%) in optB88-vdW and 0.29 (25%) in RPBE. In rev-vdW-DF2, all of them were too strong. RPBE's error is mostly that of NH₃ and two alkanes, which it binds too weakly or not at all. In rev-vdW-DF2, 7 differences between them of over 0.2 eV (0.61 on average) were 25% off, and 100% had the right sign. So rev-vdW-DF2 missed our pass mark (0.2 eV and 25%, with differences under 50% off and 85% right in sign). Trends between faces are barely tested. No measured case had a halogen, a precursor or a large ligand, or was on Mo or a compound.", "In all 26 whole reactions that were checked against tabulated enthalpies (of metal halides, carbonyls and RuO₄), all four methods put the way from the gaseous precursor to the film too far uphill, by a mean 1.6 to 1.9 eV a molecule (47% to 57% of the mean size). Their spread doesn't show this error, and how it's shared among the steps is unknown.", "That check is of clean faces. Among spectators only two values were checked, water's binding among O on Ru and CO's barrier to burning among O on Rh (with 0.44 of a layer, against the measured 0.5), and the mean absolute error was 0.18 eV (20% of the mean size) in rev-vdW-DF2, 0.33 (37%) in r²SCAN+rVV10, 0.18 (21%) in optB88-vdW and 0.27 (30%) in RPBE. These are too few for a pass.", "A lower arrangement may exist. A fragment that is no step's reactant has seldom had such a start.", "Of 161 random states and tops on covered faces, a search twice as long from another seed found one lower by over 0.1 eV for 29 (18%), by 1.12 eV at most, and only a higher one for 25. It found one for 1 of the 2 that had none.", "In 14 random cases with no spin in the narrower cells, VASP's r²SCAN+rVV10 gave the saddles' heights over their two ends within 0.008 eV of this program's on average (1.0% of their mean size), and 0.04 eV at worst."], "search": "The learned potential PET-MAD relaxed 112 starts, and then 96 changes to the lowest. The starts brought the free molecule down onto the layer, and as that could bond its centre to the surface, 72 more were docked. Another learned potential relaxed the lowest again, with more starts. DFT relaxed 5 of the proposed structures.", "reaction": "RuF5(g) → RuF5*", "its_energy_eV": {"covered": {"rev-vdW-DF2": -6.19, "r²SCAN+rVV10": -6.4, "optB88-vdW": -6.23, "RPBE": -4.64, "range": "1.76 eV, 30% of their mean size (0.21 eV without RPBE)", "signs": "agree"}, "clean": {"rev-vdW-DF2": -8.92, "r²SCAN+rVV10": -9.21, "optB88-vdW": -9.2, "RPBE": -7.77}}, "rise_from_the_clean_face_eV": {"rev-vdW-DF2": 2.73, "r²SCAN+rVV10": 2.81, "optB88-vdW": 2.97, "RPBE": 3.13, "range": "0.40 eV, 14% of their mean size (0.24 eV without RPBE)", "signs": "agree"}, "in_rev-vdW-DF2": {"bonded": "Ru to 4 Ru; F to 1 Ru (×4)", "bonded_on_the_clean_face": "Ru to 4 Al and 1 Ru; F to 1 Al (×4)", "bonds_to_the_slab_Å": {"Ru1–Ru(l)": [2.79, 2.8, 2.8, 2.8], "F2–Ru(l)": [2.01], "F3–Ru(l)": [2.01], "F5–Ru(l)": [2.01], "F6–Ru(l)": [2.01]}, "own_bonds_Å": {"Ru1–F2": 2.05, "Ru1–F3": 2.05, "Ru1–F4": 1.89, "Ru1–F5": 2.05, "Ru1–F6": 2.05}, "bader_charge_e": -1.45, "bader_charges_e": {"Ru1": 1.35, "F2": -0.57, "F3": -0.57, "F4": -0.52, "F5": -0.57, "F6": -0.57}, "work_function_eV": {"the_layer_alone": 5.04, "with_it": 6.32}, "moment_of_the_cell_μB": {"the_layer_alone": 5.33, "with_it": 0.0}, "wavenumbers_cm-1": "55 67 79 143 147 159 176 197 206 358 359 378 378 439 447 451 456 606", "sum_of_the_atoms_moments_without_their_signs_μB": {"about": "Some moments are opposed, so a change in the cell's moment may be one of their order.", "the_layer_alone": 5.7, "with_it": 2.6}, "structure_Å": "Ru1 0.00 0.00 5.16; F2 -0.37 2.02 5.25; F3 -2.00 -0.44 5.25; F4 0.00 0.00 7.05; F5 2.00 0.44 5.25; F6 0.37 -2.01 5.25; Ru(l) 0.29 -2.01 3.24; Ru(l) -0.30 2.01 3.24; Ru(l) -1.97 -0.50 3.24; Ru(l) 1.96 0.50 3.24"}, "doubts": ["Some of these results are doubtful; see the notes after them."], "notes_on_the_results": {"doubts": ["In rev-vdW-DF2 1 of 5 starts of RuF5* didn't stay as they were. The lowest of those became RuF3* + 2 F*, 0.48 eV below the given state, which may be short-lived.", "On PET-MAD 34 of 112 starts of RuF5* broke up, so it may split as it lands. Its state is only the lowest that stayed whole.", "On PET-MAD 50 of 112 starts of RuF5* on the clean face broke up, so it may split as it lands. Its state is only the lowest that stayed whole.", "The layer itself may not last. In rev-vdW-DF2 a structure of it in which a copy rose out of contact with the slab lay 0.42 eV lower, and was set aside.", "The layer alone has a moment in r²SCAN+rVV10 that differs from rev-vdW-DF2's by over 2 μB, so that energy may include the slab's own magnetism."]}, "run_times": ["a search for a fragment's layers with the learned potential PET-MAD (109 atoms): 1,472 s on 16 vCPUs (AMD EPYC).", "anneals by molecular dynamics, and relaxations with a learned potential, and not DFT (108 atoms): 94 s on one shared H100.", "relaxations with a learned potential, and not DFT, 2 runs (108 to 114 atoms): 1 to 31 s each on one shared H100.", "rev-vdW-DF2 relaxation of a slab in our DFT code, 9 runs (108 to 114 atoms): 149 to 1,741 s each on 16 vCPUs (AMD EPYC, Intel Xeon).", "rev-vdW-DF2 single point on a slab in our DFT code, with a search for lower electronic states, 4 runs (108 to 114 atoms): 185 to 707 s each on 32 vCPUs (AMD EPYC).", "a search for a fragment's poses with the learned potential PET-MAD (114 atoms): 2,085 s on 16 vCPUs (Intel Xeon).", "r²SCAN+rVV10 single point on a slab in our DFT code, with a search for lower electronic states, 3 runs (108 to 114 atoms): 306 to 1,065 s each on 32 vCPUs (AMD EPYC, Intel Xeon).", "optB88-vdW single point on a slab in our DFT code, with a search for lower electronic states, 3 runs (108 to 114 atoms): 135 to 269 s each on 32 vCPUs (AMD EPYC).", "RPBE single point on a slab in our DFT code, with a search for lower electronic states, 3 runs (108 to 114 atoms): 159 to 267 s each on 32 vCPUs (AMD EPYC, Intel Xeon).", "rev-vdW-DF2 single point on a slab in our DFT code, with a search for lower electronic states, 2 runs (108 atoms): 336 to 555 s each on 16 vCPUs (Intel Xeon).", "rev-vdW-DF2 force constants of an adsorbate by finite differences in our DFT code (114 atoms): 1,202 s on 16 vCPUs (AMD EPYC)."]}